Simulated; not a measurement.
{"formula": "La5Ga2Sn2", "space_group": "Cmce", "property": "Bader charges", "method": {"name": "r²SCAN, with Bader's analysis of the density", "program": "our DFT code", "known_error": "In our tests on over 100 crystals, our DFT code's and VASP's mean charges of an element differed by 0.01 e in the median, and by about 0.3 e at most, in perchlorates, where our DFT code's match a calculation with all the electrons."}, "notes": ["Sites are numbered by element in the order of the structure's list, and are given only where an element's atoms differ by 0.05 e or more.", "A Bader charge is not an oxidation state: in a salt it's usually smaller, and in an alloy it also counts how the atoms share the space.", "Our own script averages the atoms' charges, and gives any maximum of the density on a bond between two like atoms of a non-metal or metalloid to those atoms.", "Electrons between the atoms, as in an electride, count as an atom's unless the density has a maximum there.", "The values leave out spin–orbit coupling."], "structure": {"cell": {"a": 16.495, "b": 8.373, "c": 8.349}, "sites": [["La", "4a", 0, 0, 0], ["La", "16g", 0.1374, 0.1765, 0.3279], ["Ga", "8f", 0, 0.1124, 0.612], ["Sn", "8d", 0.206, 0, 0]], "relaxed_in": "r²SCAN", "starting_structure": "a calculated one from the Alexandria database"}, "values": {"mean_charges_e": {"La": 1.32, "Ga": -1.55, "Sn": -1.75}, "charges_of_unlike_sites_e": {"La1": 1.19, "La2": 1.35}, "mean_basin_volumes_Å3": {"La": 26.7, "Ga": 34.1, "Sn": 43.4}}, "ground_state": {"method": "r²SCAN", "program": "our DFT code", "energy_above_hull_meV_per_atom": 59, "magnetic_order": "none"}, "run_times": {"this_property": ["Our DFT code, r²SCAN single point with Bader charges (18 atoms, 144 k-points): 27 s on 16 vCPUs (Intel Xeon)."]}}